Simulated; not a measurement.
{"step": "CHCHCHCHCHCHCHCH* + O* → CHCHCHCHCHCHCCH* + OH*", "face": "Cu(111)", "about": "Part of a network of reactions for the thermal atomic layer deposition of Cu on itself. The slab was cut from the crystal at rev-vdW-DF2's lattice (a = 3.608 Å), and is 6.2 Å thick, with its lowest 50% of atoms held. In rev-vdW-DF2's tests of this slab with Cl, CO and an adatom, a finer k-mesh than the energies' moved an energy of adsorption by up to 0.02 eV (1.4%), a wider cell (where the site was the same) by 0.03 eV (2.2%), and more held layers by 0.04 eV (3.0%), where the percentages are of those energies' mean size.", "method": "Plane-wave PAW DFT in our DFT code. rev-vdW-DF2 made the structures and vibrations, from starts that learned potentials proposed, and r²SCAN+rVV10, optB88-vdW and RPBE are single points on those structures. optB88-vdW is close kin to rev-vdW-DF2, so their agreement shows little, and RPBE has no dispersion, so it binds large fragments too weakly. A star marks what is adsorbed. Each fragment is alone in its cell on a clean face, where a film that grows is crowded and rough. Energies are electronic, with no zero-point energy unless they say so. The slab is Cu64, with its lowest 32 atoms held, in a cell of 0.90 nm² by 22.5 Å, with a dipole correction. Its k-mesh is 2×2 shifted for structures and 4×4 shifted for energies, which are extrapolated from a Gaussian smearing of 0.2 eV. Each energy had a search for lower electronic states. rev-vdW-DF2's also tested for a magnet, and the other methods have spin only where it found one. Wavenumbers are with the slab held still, so by the reduced mass the stretch of a bond to one of its atoms is too low, by up to about half where that atom is much the lighter. Reactants and products are each at their lowest found, and apart, from runs that aren't among those timed here. Atoms count as bonded within 1.22 times the sum of their covalent radii plus 0.1 Å, and hollows of different stacking aren't told apart.", "search": "The learned potential PET-MAD began 18 scans and 40 guesses with the bonds half made, and refined the lowest, which it also tried at 24 other places. Another learned potential climbed from 32 copies of the lowest tops. DFT tried 2 of the lowest paths, and a lower one may exist. Moves between sites and conformers are taken to be faster than the step. One calculator jumped between all these structures, which is the likely cause of any warning on its trajectory's energy.", "known_errors": ["Against 15 barriers of small molecules on Ru, Rh, Ir and NiAl, derived from measurements (three are those of functionals that match molecular beams, one of them RPBE), the mean absolute error was 0.41 eV (46% of the mean size) in rev-vdW-DF2, 0.50 (55%) in r²SCAN+rVV10, 0.35 (39%) in optB88-vdW and 0.16 (18%) in RPBE. On average rev-vdW-DF2 put the 7 from the gas 0.56 eV (77%) too low, the 5 splittings on the surface 0.29 eV (31%) too low and the 3 recombinations 0.28 eV (22%) too high. In rev-vdW-DF2, 29 differences between them of over 0.2 eV (0.87 on average) were 58% off, and 86% had the right sign. So rev-vdW-DF2 missed our pass mark (0.2 eV and 25%, with differences under 50% off and 85% right in sign). RPBE met it. Trends between faces are barely tested. No measured case had a halogen, a precursor or a large ligand, or was on Mo or a silicide.", "A random 162 steps were searched again on PET-MAD alone, about three times as hard and from another seed. In rev-vdW-DF2 its top was over 0.1 eV lower (about 14% of a typical barrier) in 24, and that much higher in 11. Only 10 of the lower ones were converged saddles that lead to the products, and those were at most 0.5 eV lower.", "As a test of the program alone, VASP made r²SCAN+rVV10 single points on the same structures for 1099 steps of smaller fragments without spin. Its barriers differed from our DFT code's by a mean 0.004 eV (0.6% of their mean size), and by at most 0.03."], "outcome": "The top is a saddle that was converged on DFT's forces, with a negative curvature along its mode. DFT relaxations from its two sides gave the structures before and after it. Those could stop at 0.05 eV/Å, so either may be a shelf and no true minimum.", "top_above_the_reactants_eV": {"rev-vdW-DF2": 1.17, "r²SCAN+rVV10": 1.33, "optB88-vdW": 1.21, "RPBE": 1.21, "range": "0.16 eV, 13% of their mean size (0.16 eV without RPBE)"}, "reaction_energy_eV": {"rev-vdW-DF2": 0.0, "r²SCAN+rVV10": -0.02, "optB88-vdW": 0.03, "RPBE": -0.04, "range": "0.07 eV, of values near zero (0.05 eV without RPBE)", "signs": "too near zero to tell"}, "rates": {"about": "By transition-state theory, at kT/h over the highest in free energy of the top and the two sides, with no tunnelling, diffusion or count of equivalent paths. Where two fragments meet, a constant is per site, and is to be multiplied by both coverages. The adsorbate's atoms vibrate harmonically on a rigid slab, with imaginary modes and those under 50 cm⁻¹ raised to that, which understates the entropy of what is loosely bound.", "°C": [200, 300, 400], "forward": {"rev-vdW-DF2_zero_point_change_to_the_top_eV": -0.17, "rev-vdW-DF2_prefactor_over_the_top_at_300_°C_per_s": "1.1e+13", "log10_rate_constant_per_s": {"rev-vdW-DF2": [2.2, 4.2, 5.6], "r²SCAN+rVV10": [0.6, 2.8, 4.4], "optB88-vdW": [1.9, 3.9, 5.3], "RPBE": [1.8, 3.9, 5.3], "range": [1.6, 1.4, 1.2], "range_without_RPBE": [1.6, 1.4, 1.2]}}, "backward": {"rev-vdW-DF2_zero_point_change_to_the_top_eV": -0.11, "rev-vdW-DF2_prefactor_over_the_top_at_300_°C_per_s": "1.9e+12", "log10_rate_constant_per_s": {"rev-vdW-DF2": [1.0, 2.9, 4.3], "r²SCAN+rVV10": [-0.9, 1.4, 3.0], "optB88-vdW": [0.9, 2.9, 4.3], "RPBE": [0.2, 2.3, 3.7], "range": [1.9, 1.5, 1.3], "range_without_RPBE": [1.9, 1.5, 1.3]}}}, "in_rev-vdW-DF2": {"apart": {"CHCHCHCHCHCHCHCH*": "C to 3 Cu (×2); C to 1 Cu (×6)", "O*": "O to 3 Cu", "CHCHCHCHCHCHCCH*": "C to 3 Cu (×3); C to 1 Cu (×3)", "OH*": "O to 3 Cu"}, "along_the_path": {"before": {"eV_against_the_top_on_the_structures_mesh": -1.18, "parting_C3–H4_Å": 1.1, "forming_H4–O17_Å": 3.05, "bonded": "C to 3 Cu (×2); C to 1 Cu (×6); O to 3 Cu"}, "top": {"eV_against_the_top_on_the_structures_mesh": 0.0, "parting_C3–H4_Å": 1.38, "forming_H4–O17_Å": 1.25, "bonded": "C to 3 Cu (×2); C to 1 Cu (×6); O to 2 Cu"}, "after": {"eV_against_the_top_on_the_structures_mesh": -0.69, "parting_C3–H4_Å": 2.64, "forming_H4–O17_Å": 0.97, "bonded": "C to 3 Cu (×3); C to 1 Cu (×5); O to 2 Cu"}}, "at_the_top": {"bonds_to_the_slab_Å": {"C1–Cu(s)": [1.99, 2.16, 2.23], "C3–Cu(s)": [2.17], "C5–Cu(s)": [2.33], "C7–Cu(s)": [2.17], "C9–Cu(s)": [2.3], "C11–Cu(s)": [2.22], "C13–Cu(s)": [2.35], "C15–Cu(s)": [2.01, 2.12, 2.21], "O17–Cu(s)": [1.92, 1.95]}, "own_bonds_Å": {"C1–C3": 1.39, "C3–H4": 1.38, "C3–C5": 1.42, "C5–C7": 1.42, "C7–C9": 1.44, "C9–C11": 1.41, "C11–C13": 1.46, "C13–C15": 1.4, "H4–O17": 1.25}, "bader_charge_e": -1.76, "bader_charges_e": {"C1": -0.39, "C3": -0.24, "C5": -0.07, "C7": -0.11, "C9": -0.08, "C11": -0.1, "C13": -0.06, "C15": -0.4, "O17": -1.0}, "work_function_eV": {"clean": 5.02, "with_it": 4.37}, "d_band_centre_of_the_bonded_atoms_when_clean_eV": -2.44, "largest_move_of_a_slab_atom_Å": 0.14, "wavenumbers_cm-1": "1509i 93 118 138 176 202 229 266 291 298 332 332 346 376 390 418 429 476 495 646 679 694 740 782 808 864 882 899 910 986 1051 1091 1150 1165 1196 1215 1227 1255 1304 1357 1393 1400 1422 1463 2809 2833 2963 2986 3003 3039 3049", "structure_Å": "C1 0.00 0.00 1.52; H2 0.90 0.46 2.00; C3 -1.22 0.38 2.07; H4 -1.32 1.76 2.07; C5 -2.41 -0.39 2.14; H6 -3.36 0.13 2.34; C7 -2.42 -1.81 2.12; H8 -1.46 -2.32 2.22; C9 -3.61 -2.62 2.22; H10 -4.55 -2.08 2.41; C11 -3.68 -4.02 2.27; H12 -4.63 -4.44 2.62; C13 -2.54 -4.93 2.29; H14 -2.62 -5.70 3.08; C15 -1.37 -4.87 1.55; H16 -0.57 -5.49 2.02; O17 -1.38 2.86 1.50; Cu(s) 0.06 -1.36 0.07; Cu(s) -1.32 0.88 -0.04; Cu(s) 1.24 0.87 -0.01; Cu(s) -2.61 -1.33 0.01; Cu(s) -3.93 -3.50 0.12; Cu(s) -2.61 -5.78 0.10; Cu(s) -0.07 -5.75 -0.01; Cu(s) -1.21 -3.54 0.05; Cu(s) -2.67 3.11 0.11; Cu(s) -0.05 3.13 0.09"}}, "run_times": ["a search for a fragment's poses with the learned potential PET-MAD (80 atoms): 1,096 s on 16 vCPUs (Intel Xeon).", "a search for a step's saddles with the learned potential PET-MAD (81 atoms): 1,252 s on 16 vCPUs (Intel Xeon).", "rev-vdW-DF2 search for a saddle and its ends in our DFT code, with the learned potential PET-MAD choosing the steps (81 atoms): 1,348 s on 16 vCPUs (Intel Xeon).", "rev-vdW-DF2 relaxation of a slab in our DFT code (64 atoms): 33 s on 16 vCPUs (AMD EPYC).", "rev-vdW-DF2 single point on a slab in our DFT code, with a search for lower electronic states, 3 runs (64 to 81 atoms): 61 to 1,236 s each on 16 vCPUs (AMD EPYC, Intel Xeon).", "r²SCAN+rVV10 single point on a slab in our DFT code, with a search for lower electronic states, 2 runs (64 to 81 atoms): 156 to 243 s each on 16 vCPUs (AMD EPYC).", "optB88-vdW single point on a slab in our DFT code, with a search for lower electronic states, 2 runs (64 to 81 atoms): 51 to 87 s each on 16 vCPUs (AMD EPYC, Intel Xeon).", "RPBE single point on a slab in our DFT code, with a search for lower electronic states, 2 runs (64 to 81 atoms): 42 to 112 s each on 16 vCPUs (AMD EPYC, Intel Xeon).", "searches for saddles and their ends with a learned potential, and not DFT (81 atoms): 14 s on one shared H100.", "rev-vdW-DF2 force constants of an adsorbate by finite differences in our DFT code, 3 runs (81 atoms): 466 to 1,388 s each on 16 vCPUs (AMD EPYC, Intel Xeon)."]}